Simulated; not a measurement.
{"formula": "NiAs2O4", "space_group": "P4_2/mbc", "property": "effective masses", "method": {"name": "r²SCAN+U without spin–orbit coupling or phonons, as the bare bands' conductivity masses, averaged over each edge's carriers at 300 K", "program": "The DFT code and BoltzTraP2 26.3.1", "known_error": "We have no test on magnets, whose masses depend strongly on the functional and the U."}, "notes": ["A carrier's mass is the harmonic mean over directions.", "The distance to the next band is the least at one k-point, among the states within 0.1 eV of the edge.", "The moments are held in their order, which a real crystal may have lost at 300 K. Another order, even of nearly the same energy, can halve or double a heavy mass.", "These masses can depend strongly on the U, and with the same U two codes differed by a quarter in one of our tests. Real carriers in such a crystal may hop as small polarons, which are left out.", "The remaining notes are on the crystal's structure and ground state.", "In our tests on oxides of divalent Mn or Ni, the gap in r²SCAN with a U was mostly too narrow, by up to 1.8 eV.", "r²SCAN+U can choose the wrong magnetic order, or give one to a crystal that really has none."], "values": {"electron_mass_mₑ": 1.1, "electron_masses_by_direction_mₑ": {"in the ab plane": 1.2, "along c": 1.1}, "electron_density_of_states_mass_mₑ": 1.1, "effective_density_of_conduction_states_at_300_K_per_cm3": 2.8e+19, "conduction_bottom_at": "Γ", "distance_to_the_next_conduction_band_of_its_spin_eV": 0.07, "hole_mass_mₑ": 1.8, "hole_masses_by_direction_mₑ": {"in the ab plane": 2.0, "along c": 1.4}, "hole_density_of_states_mass_mₑ": 2.1, "effective_density_of_valence_states_at_300_K_per_cm3": 7.6e+19, "valence_top_at": "M", "distance_to_the_next_valence_band_of_its_spin_eV": 0.03}, "structure": {"cell": {"a": 8.263, "c": 5.642}, "sites": [["Ni", "4d", 0, 0.5, 0.25], ["As", "8h", 0.1709, 0.1848, 0], ["O", "8g", 0.1823, 0.6823, 0.25], ["O", "8h", 0.1368, 0.3917, 0]], "relaxed_in": "r²SCAN+U (U = 2.4 eV on Ni)", "starting_structure": "a calculated one from the Materials Project"}, "ground_state": {"method": "r²SCAN+U", "program": "dft", "energy_above_hull_meV_per_atom": 0, "magnetic_order": "antiferromagnetic"}, "run_times": {"this_property": ["r²SCAN+U single point with band energies, 5 runs (28 atoms, 175 k-points, spin-polarised): from 33 s (bands at 33 k-points) to 98 s (bands at 320 k-points) on 16 vCPUs (AMD EPYC), summing to 6.0 min.", "BoltzTraP2, band interpolation and Boltzmann transport (28 atoms, 16 bands, 393 irreducible k-points): 7 s on 4 vCPUs (AMD EPYC).", "Together these used 97 vCPU-minutes."]}}